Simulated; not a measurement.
{"series": "A free film of polar orthorhombic (Pca2₁) HfO2 with (101) faces, 8 layers of cations thick, at -3% biaxial strain", "what_changes": "what cancels the polarisation's bound charge", "about": "These values are gathered from the members' own records, and the series may have further members that aren't given here. A pair of members is compared in the methods that have both. The methods disagree on it if two put it in opposite orders, each by more than any stated margin, and it's otherwise too close to tell if one is within that margin. Signs are counted likewise. A percentage is null where the mean size is within the margin. Agreement between methods doesn't show that they're right.", "quantities": [{"quantity": "the film's gap, in eV", "methods_and_checks": [{"for": ["nothing"], "about": "Single points, in VASP unless another code is named, on r²SCAN+rVV10 structures that the learned potential PET-MAD searched, at 0 K with static nuclei. One-shot HSE06 is HSE06's energy and levels on r²SCAN+rVV10's orbitals, without self-consistency. The crystals' ionisation energies in HSE06, one-shot or self-consistent, against 9 from photoemission on oxides and GaN: 7% off on average (our mark is 10%), and 3 are too large in size; the changes between them are 71% off (mark 50%), and 24 of 27 go the right way. This missed our marks. A search with twice the effort, from another seed, found a lower form, by over 0.02 J/m², in 0 of 40 bare films that keep their phase. The largest gain was 0.00 J/m², or 0% of their mean surface energy. The records give the forms so found, but a film with no such start may have missed as much. One-shot gaps are wider than self-consistent ones by 10% in TiO2, 32% in CeO2, and within 5% of them in our other compounds that had both."}, {"for": ["1 × (OH⁻ added on the polarisation's positive face and H⁺ added on its negative one)"], "about": "Single points, in VASP unless another code is named, on r²SCAN+rVV10 structures that the learned potential PET-MAD searched, at 0 K with static nuclei. One-shot HSE06 is HSE06's energy and levels on r²SCAN+rVV10's orbitals, without self-consistency. The crystals' ionisation energies in HSE06, one-shot or self-consistent, against 9 from photoemission on oxides and GaN: 7% off on average (our mark is 10%), and 3 are too large in size; the changes between them are 71% off (mark 50%), and 24 of 27 go the right way. This missed our marks. A search with twice the effort, from another seed, found a lower form, by over 0.02 J/m², in 3 of 34 films with an ending or moved ions that keep their phase. The largest gain was 0.09 J/m², or 8% of their mean surface energy. The records give the forms so found, but a film with no such start may have missed as much. With hydrogen on the faces, the levels depend on which of several nearly tied arrangements is lowest. In 33 of our first 94 watered films with several forms, those within 0.1 eV of each other differed by over 0.5 eV in the vacuum's step, and by up to 1.9 eV, or 30% of an ionisation energy. One-shot gaps are wider than self-consistent ones by 10% in TiO2, 32% in CeO2, and within 5% of them in our other compounds that had both."}], "members": [{"member": "nothing", "note": "A film that we count as having left this phase is 0.24 J/m² lower in r²SCAN+rVV10. Its faces have over 11 μC/cm² of uncancelled charge. Any faces with which it leaves its phase are passed over, so its faces needn't be those that it has at other thicknesses.", "r²SCAN+rVV10": 2.08, "one-shot HSE06": 3.14, "HSE06": 2.91}, {"member": "1 × (OH⁻ added on the polarisation's positive face and H⁺ added on its negative one)", "note": "The bare film that its change counts from is only metastable, 0.24 J/m² over one that has left the phase, in r²SCAN+rVV10.", "r²SCAN+rVV10": 4.27, "one-shot HSE06": 5.47, "HSE06": 5.33}], "agreement": {"margin": 0.05, "all methods": {"on_each_member's_sign": {"agree": 2, "disagree": 0}, "on_each_pair's_order": {"agree": 1, "disagree": 0}}, "one-shot HSE06 against r²SCAN+rVV10": {"on_each_member's_sign": {"agree": 2, "disagree": 0}, "on_each_pair's_order": {"agree": 1, "disagree": 0}, "mean_difference": 1.13, "mean_absolute_difference_as_percent_of_the_mean_size": 35.6, "mean_absolute_difference_in_changes_between_members_as_percent_of_their_mean_size": 6.4}, "HSE06 against r²SCAN+rVV10": {"on_each_member's_sign": {"agree": 2, "disagree": 0}, "on_each_pair's_order": {"agree": 1, "disagree": 0}, "mean_difference": 0.945, "mean_absolute_difference_as_percent_of_the_mean_size": 29.8, "mean_absolute_difference_in_changes_between_members_as_percent_of_their_mean_size": 10.5}}}, {"quantity": "the vacuum's level beside the polarisation's negative face, over that beside its positive one, in eV", "methods_and_checks": [{"for": ["nothing"], "about": "Single points, in VASP unless another code is named, on r²SCAN+rVV10 structures that the learned potential PET-MAD searched, at 0 K with static nuclei. One-shot HSE06 is HSE06's energy and levels on r²SCAN+rVV10's orbitals, without self-consistency. It hasn't been checked against measurements. A search with twice the effort, from another seed, found a lower form, by over 0.02 J/m², in 0 of 40 bare films that keep their phase. The largest gain was 0.00 J/m², or 0% of their mean surface energy. The records give the forms so found, but a film with no such start may have missed as much."}, {"for": ["1 × (OH⁻ added on the polarisation's positive face and H⁺ added on its negative one)"], "about": "Single points, in VASP unless another code is named, on r²SCAN+rVV10 structures that the learned potential PET-MAD searched, at 0 K with static nuclei. One-shot HSE06 is HSE06's energy and levels on r²SCAN+rVV10's orbitals, without self-consistency. It hasn't been checked against measurements. A search with twice the effort, from another seed, found a lower form, by over 0.02 J/m², in 3 of 34 films with an ending or moved ions that keep their phase. The largest gain was 0.09 J/m², or 8% of their mean surface energy. The records give the forms so found, but a film with no such start may have missed as much. With hydrogen on the faces, the levels depend on which of several nearly tied arrangements is lowest. In 33 of our first 94 watered films with several forms, those within 0.1 eV of each other differed by over 0.5 eV in the vacuum's step, and by up to 1.9 eV, or 30% of an ionisation energy."}], "members": [{"member": "nothing", "note": "A film that we count as having left this phase is 0.24 J/m² lower in r²SCAN+rVV10. Its faces have over 11 μC/cm² of uncancelled charge. Any faces with which it leaves its phase are passed over, so its faces needn't be those that it has at other thicknesses.", "r²SCAN+rVV10": 2.49, "r²SCAN": 2.49, "PBEsol": 2.26, "LDA": 2.25}, {"member": "1 × (OH⁻ added on the polarisation's positive face and H⁺ added on its negative one)", "note": "The bare film that its change counts from is only metastable, 0.24 J/m² over one that has left the phase, in r²SCAN+rVV10.", "r²SCAN+rVV10": -0.08, "r²SCAN": -0.09, "PBEsol": -0.07, "LDA": -0.03}], "agreement": {"margin": 0.05, "all methods": {"on_each_member's_sign": {"agree": 1, "disagree": 0, "too_close_to_tell": 1}, "on_each_pair's_order": {"agree": 1, "disagree": 0}}, "r²SCAN against r²SCAN+rVV10": {"on_each_member's_sign": {"agree": 2, "disagree": 0}, "on_each_pair's_order": {"agree": 1, "disagree": 0}, "mean_difference": -0.005, "mean_absolute_difference_as_percent_of_the_mean_size": 0.4, "mean_absolute_difference_in_changes_between_members_as_percent_of_their_mean_size": 0.4}, "PBEsol against r²SCAN+rVV10": {"on_each_member's_sign": {"agree": 2, "disagree": 0}, "on_each_pair's_order": {"agree": 1, "disagree": 0}, "mean_difference": -0.11, "mean_absolute_difference_as_percent_of_the_mean_size": 9.3, "mean_absolute_difference_in_changes_between_members_as_percent_of_their_mean_size": 9.3}, "LDA against r²SCAN+rVV10": {"on_each_member's_sign": {"agree": 1, "disagree": 0, "too_close_to_tell": 1}, "on_each_pair's_order": {"agree": 1, "disagree": 0}, "mean_difference": -0.095, "mean_absolute_difference_as_percent_of_the_mean_size": 11.3, "mean_absolute_difference_in_changes_between_members_as_percent_of_their_mean_size": 11.3}}}, {"quantity": "the polar shift in the film's middle, as a percentage of the crystal's", "methods_and_checks": [{"for": ["nothing"], "about": "Single points, in VASP unless another code is named, on r²SCAN+rVV10 structures that the learned potential PET-MAD searched, at 0 K with static nuclei. One-shot HSE06 is HSE06's energy and levels on r²SCAN+rVV10's orbitals, without self-consistency. It hasn't been checked against measurements. A search with twice the effort, from another seed, found a lower form, by over 0.02 J/m², in 0 of 40 bare films that keep their phase. The largest gain was 0.00 J/m², or 0% of their mean surface energy. The records give the forms so found, but a film with no such start may have missed as much."}, {"for": ["1 × (OH⁻ added on the polarisation's positive face and H⁺ added on its negative one)"], "about": "Single points, in VASP unless another code is named, on r²SCAN+rVV10 structures that the learned potential PET-MAD searched, at 0 K with static nuclei. One-shot HSE06 is HSE06's energy and levels on r²SCAN+rVV10's orbitals, without self-consistency. It hasn't been checked against measurements. A search with twice the effort, from another seed, found a lower form, by over 0.02 J/m², in 3 of 34 films with an ending or moved ions that keep their phase. The largest gain was 0.09 J/m², or 8% of their mean surface energy. The records give the forms so found, but a film with no such start may have missed as much. With hydrogen on the faces, the levels depend on which of several nearly tied arrangements is lowest. In 33 of our first 94 watered films with several forms, those within 0.1 eV of each other differed by over 0.5 eV in the vacuum's step, and by up to 1.9 eV, or 30% of an ionisation energy."}], "members": [{"member": "nothing", "note": "A film that we count as having left this phase is 0.24 J/m² lower in r²SCAN+rVV10. Its faces have over 11 μC/cm² of uncancelled charge. Any faces with which it leaves its phase are passed over, so its faces needn't be those that it has at other thicknesses.", "r²SCAN+rVV10": 52.0}, {"member": "1 × (OH⁻ added on the polarisation's positive face and H⁺ added on its negative one)", "note": "The bare film that its change counts from is only metastable, 0.24 J/m² over one that has left the phase, in r²SCAN+rVV10.", "r²SCAN+rVV10": 111.0}]}]}